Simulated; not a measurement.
{"formula": "BaZnF6", "space_group": "R-3m", "property": "effective masses", "method": {"name": "r²SCAN without spin–orbit coupling or phonons, as the bare bands' conductivity masses, averaged over each edge's carriers at 300 K", "program": "The DFT code and BoltzTraP2 26.3.1"}, "notes": ["A carrier's mass is the harmonic mean over directions.", "The distance to the next band is the least at one k-point, among the states within 0.1 eV of the edge.", "The moments are held in their order, which a real crystal may have lost at 300 K. Another order, even of nearly the same energy, can halve or double a heavy mass.", "Values are capped at 50 mₑ. A heavier mass is only rough, and the interpolation's noise can make it far too light.", "The magnetic cell is 4 times as large as the crystal's primitive cell. That folds the bands, so the next band can be the same one, brought from another wavevector.", "The remaining notes are on the crystal's structure and ground state.", "r²SCAN can choose the wrong magnetic order, or give one to a crystal that really has none."], "caution": "Some of these results are doubtful; see the notes after them.", "values": {"electron_mass_mₑ": 11, "electron_masses_by_direction_mₑ": {"in the ab plane": 7.8, "along c": "over 50"}, "electron_density_of_states_mass_mₑ": 13, "effective_density_of_conduction_states_at_300_K_per_cm3": 1.2e+21, "distance_to_the_next_conduction_band_of_its_spin_eV": 0.0, "hole_mass_mₑ": 3.9, "hole_masses_by_direction_mₑ": {"in the ab plane": 2.6, "along c": "over 50"}, "hole_density_of_states_mass_mₑ": 4.8, "effective_density_of_valence_states_at_300_K_per_cm3": 2.6e+20, "distance_to_the_next_valence_band_of_its_spin_eV": 0.13}, "structure": {"cell": {"a": 7.424, "c": 7.057}, "sites": [["Ba", "3a", 0, 0, 0], ["Zn", "3b", 0, 0, 0.5], ["F", "18h", 0.1156, 0.8844, 0.6612]], "relaxed_in": "r²SCAN", "starting_structure": "a calculated one from the Alexandria database"}, "ground_state": {"method": "r²SCAN", "program": "dft", "energy_above_hull_meV_per_atom": 75, "magnetic_order": "antiferromagnetic"}, "notes_on_the_results": {"notes": ["Electrons: 7.75 mₑ in the ab plane and 68 along c, with a harmonic mean of 11.0. Their density-of-states mass, with all bands and valleys, is 13.0 mₑ. At the edge's own wavevector, the next band of its spin lies 0.12 eV higher. Among the states within 0.1 eV of the edge, that vertical distance falls to zero.", "Holes: 2.62 mₑ in the ab plane and 510 along c, with a harmonic mean of 3.92. Their density-of-states mass, with all bands and valleys, is 4.78 mₑ. At the edge's own wavevector, the next band of its spin lies 0.17 eV lower. Among the states within 0.1 eV of the edge, that vertical distance falls to about 0.13 eV.", "The gap of these bands, 0.44 eV, is well under HSE06's, 1.86, so their edges may be other states than the real ones, or have other shapes.", "The remaining notes are on the crystal's structure and ground state.", "The crystal's relaxation began in space group C2/m with 8 atoms in the primitive cell, and ended within 0.03 Å of the higher symmetry of space group R-3m.", "In r²SCAN, a gap as narrow as this crystal's is often half the real one, or less."], "on_the_method": {"known_error": "We have no test on magnets or on bands as narrow as its electrons' and holes', whose masses depend strongly on the functional, and whose real carriers often hop as small polarons."}}, "run_times": {"this_property": ["r²SCAN single point with band energies, 6 runs (32 atoms, 96 k-points, spin-polarised): from 34 s (bands at 28 k-points) to 2.0 min (bands at 167 k-points) on 16 vCPUs (AMD EPYC), summing to 9.3 min.", "BoltzTraP2, band interpolation and Boltzmann transport (32 atoms, 28 bands, 155 irreducible k-points): 8 s on 4 vCPUs (AMD EPYC).", "Together these used 2.5 vCPU-hours."]}}